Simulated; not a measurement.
{"formula": "Rb2SrV4O12", "space_group": "P4/nbm", "property": "Bader charges", "method": {"name": "r²SCAN, with Bader's analysis of the density", "program": "our DFT code", "known_error": "In our tests on over 100 crystals, our DFT code's and VASP's mean charges of an element differed by 0.01 e in the median, and by about 0.3 e at most, in perchlorates, where our DFT code's match a calculation with all the electrons."}, "notes": ["Sites are numbered by element in the order of the structure's list, and are given only where an element's atoms differ by 0.05 e or more.", "A Bader charge is not an oxidation state: in a salt it's usually smaller, and in an alloy it also counts how the atoms share the space.", "Our own script averages the atoms' charges, and gives any maximum of the density on a bond between two like atoms of a non-metal or metalloid to those atoms.", "The remaining notes are on the crystal's structure and ground state.", "In a chromate or an alkali metal's vanadate, the gap in r²SCAN can be too wide, as four were by 15 to 23% in our tests."], "values": {"mean_charges_e": {"Rb": 0.9, "Sr": 1.71, "V": 2.26, "O": -1.05}, "charges_of_unlike_sites_e": {"O1": -1.14, "O2": -1.0}, "mean_basin_volumes_Å3": {"Rb": 25.8, "Sr": 16.9, "V": 7.8, "O": 18.0}}, "structure": {"origin_choice": 2, "cell": {"a": 11.063, "c": 5.488}, "sites": [["Rb", "4e", 0, 0, 0], ["Sr", "2a", 0.25, 0.25, 0], ["V", "8l", 0.5284, 0.25, 0.5], ["O", "8m", 0.1217, 0.8783, 0.4322], ["O", "16n", 0.0559, 0.2208, 0.261]], "relaxed_in": "r²SCAN", "starting_structure": "a calculated one from the Materials Project"}, "ground_state": {"method": "r²SCAN", "program": "our DFT code", "energy_above_hull_meV_per_atom": 2, "magnetic_order": "none"}, "notes_on_the_results": {"notes": ["The basins leave out 6% of the cell, where the density is under 0.001 electrons per bohr³."]}, "run_times": {"this_property": ["Our DFT code, r²SCAN single point with Bader charges (38 atoms, 72 k-points): 22 s on 16 vCPUs (AMD EPYC)."]}}